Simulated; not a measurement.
{"formula": "La3Co2Si3", "space_group": "P2_1/m", "property": "orbital make-up of the electronic states", "method": {"name": "r²SCAN, with Löwdin's projections of the states", "program": "our DFT code", "known_error": "In our tests on 61 crystals, our DFT code and VASP agreed within 0.05 eV on a centre and 1 point on a share nine times in ten, but another choice of orbitals often changes a share by 10 to 60% of itself, and typically moves a centre by 0.1 eV, or by 0.3 for an early metal's d and 0.7 for a metal's p."}, "notes": ["Our DFT code projects the states on free atoms' orbitals, made orthogonal by Löwdin's method, and our own script averages over energy, so counts and shares are approximate.", "A shell's centre is the mean energy of the middle 80% of its filled states, over all its element's atoms, and its marks are the means around their 10% and 90% points. Its count includes its share of the bonds, so a formally empty shell has one too.", "Energies are from the Fermi level, and states are counted down to −12 eV, or −17 for La 5d and Si 3p. A shell may have gaps between its marks, so its centre is a mean and needn't be a level. Weight in a distant band can pull a mark far out, and the centre too.", "Densities of states are of both spins, and are converged to about 5%, except beside narrow peaks and in dips. Those at the Fermi level are averaged over about 0.1 eV, so beside a steep edge they take in its tail.", "The rest of the states lies in shells that aren't named, such as most elements' outer s, or in no orbital, as between the atoms. Most metals' empty p shells aren't projected on, so their neighbours' counts and shares take in part of that weight.", "The d shell of La is wide enough to take in part of the neighbours' states, so its weight in the filled states and at the Fermi level can be too high.", "The f shell of La is empty in the free atom, so its count is mixed in from other states, and its weight in the filled states and at the Fermi level depends much on the projection.", "The remaining notes are on the crystal's structure and ground state.", "r²SCAN puts the magnetic metals Cr, Fe and Co too low in energy beside many of their compounds, so one that has been made can seem unstable, most of all where that element is among its competing phases.", "r²SCAN can give a metal moments that are too large, or that the real one lacks, and can choose the wrong order."], "caution": "The crystal's structure or ground state is in some doubt; see the notes after the results.", "values": {"filled_shells": {"La 5d": {"electrons_per_atom": 2.3, "centre_eV": -2.11, "lower_mark_eV": -6.6, "upper_mark_eV": -0.4}, "La 4f": {"electrons_per_atom": 0.2, "centre_eV": -1.48, "lower_mark_eV": -4.4, "upper_mark_eV": -0.2}, "Co 3d": {"electrons_per_atom": 7.9, "centre_eV": -1.86, "lower_mark_eV": -3.3, "upper_mark_eV": -0.6}, "Si 3p": {"electrons_per_atom": 2.9, "centre_eV": -2.53, "lower_mark_eV": -5.1, "upper_mark_eV": -0.7}}, "states_at_the_fermi_level_per_eV_per_atom": 0.46, "mean_states_per_eV_per_atom_in_ranges_from_the_fermi_level": {"−1.5 to 0 eV": 1.02, "−0.3 to 0 eV": 0.66, "0 to 0.3 eV": 0.54, "0 to 1.5 eV": 0.68}, "shares_at_the_fermi_level_percent": {"La 5d": 35, "Co 3d": 34, "Si 3p": 19, "La 4f": 5, "the rest": 8}, "states_at_the_fermi_level_per_eV_per_atom_of_its_element": {"La 5d": 0.43, "La 4f": 0.061, "Co 3d": 0.62, "Si 3p": 0.23}}, "structure": {"cell": {"a": 4.129, "b": 14.243, "c": 6.072, "beta": 106.84}, "sites": [["La", "2e", 0.0988, 0.25, 0.2723], ["La", "4f", 0.4072, 0.1052, 0.8549], ["Co", "4f", 0.3328, 0.5963, 0.5383], ["Si", "2e", 0.7862, 0.25, 0.6522], ["Si", "4f", 0.1225, 0.04, 0.3389]], "relaxed_in": "r²SCAN", "starting_structure": "a guess, made by putting other elements into another crystal's structure, and relaxing or resizing it with learned potentials"}, "ground_state": {"method": "r²SCAN", "program": "our DFT code", "energy_above_hull_meV_per_atom": 106, "magnetic_order": "antiferromagnetic"}, "notes_on_the_results": {"notes": ["Within 1.5 eV of the Fermi level the density of states, per eV and atom and averaged over about 0.1 eV, is highest (1.23) at −0.90 eV. Within 1.5 eV of the Fermi level it is lowest (0.46) at the Fermi level.", "The remaining notes are on the crystal's structure and ground state.", "The crystal's relaxation began in space group Cmcm with 16 atoms in the primitive cell, and didn't keep that symmetry.", "Against the structure on which the magnetic orders were first compared, the lowest one's relaxation strains the crystal by up to 2.7% and shifts atoms by up to 0.26 Å."]}, "run_times": {"this_property": ["Our DFT code, r²SCAN single point with density of states (32 atoms, 90 k-points, 540-point k-mesh for the density of states, spin-polarised): 8.7 min on 16 vCPUs (AMD EPYC)."]}}